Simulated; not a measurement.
{"formula": "Pt3CuBe2", "space_group": "P4/mmm", "property": "Bader charges", "method": {"name": "r²SCAN, with Bader's analysis of the density", "program": "our DFT code", "known_error": "In our tests on over 100 crystals, our DFT code's and VASP's mean charges of an element differed by 0.01 e in the median, and by about 0.3 e at most, in perchlorates, where our DFT code's match a calculation with all the electrons."}, "notes": ["Sites are numbered by element in the order of the structure's list, and are given only where an element's atoms differ by 0.05 e or more.", "A Bader charge is not an oxidation state: in a salt it's usually smaller, and in an alloy it also counts how the atoms share the space.", "Our own script averages the atoms' charges, and gives any maximum of the density on a bond between two like atoms of a non-metal or metalloid to those atoms.", "Electrons between the atoms, as in an electride, count as an atom's unless the density has a maximum there.", "The values leave out spin–orbit coupling."], "structure": {"cell": {"a": 2.794, "c": 9.248}, "sites": [["Pt", "1a", 0, 0, 0], ["Pt", "2g", 0, 0, 0.3067], ["Cu", "1d", 0.5, 0.5, 0.5], ["Be", "2h", 0.5, 0.5, 0.1612]], "relaxed_in": "r²SCAN", "starting_structure": "a calculated one from the Open Quantum Materials Database"}, "values": {"mean_charges_e": {"Pt": -1.21, "Cu": 0.36, "Be": 1.64}, "charges_of_unlike_sites_e": {"Pt1": -1.43, "Pt2": -1.11}, "mean_basin_volumes_Å3": {"Pt": 19.3, "Cu": 10.4, "Be": 1.9}}, "ground_state": {"method": "r²SCAN", "program": "our DFT code", "energy_above_hull_meV_per_atom": 0, "magnetic_order": "none"}, "run_times": {"this_property": ["Our DFT code, r²SCAN single point with Bader charges (6 atoms, 1,200 k-points): 26 s on 4 vCPUs (Intel Xeon)."]}}